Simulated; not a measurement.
{"formula": "MnAs", "space_group": "P6_3/mmc", "property": "relaxed structure and ground state", "method": {"name": "r²SCAN+rVV10", "program": "dft", "in_general": "The crystal is relaxed with density functional theory in a plane-wave PAW code, using r²SCAN+rVV10, with spin. That is r²SCAN, a meta-GGA functional, with the nonlocal rVV10 term for dispersion forces. DFT starts from a learned potential's guess (PET-MAD or PET-OMat) where that lies near the starting structure, and from the starting structure too where the guess goes far. A few collinear magnetic orders are tried wherever a moment survives, and the relaxation keeps the starting symmetry unless such an order lowers it. All this is at 0 K, for perfectly ordered crystals, without zero-point energy, spin–orbit coupling or a Hubbard U.", "caveats": ["In our tests, without rVV10, r²SCAN made most magnetic metals' net moments too large, a few by over half. A weak moment can be several times too large, and even a large one may not be real.", "It is sometimes given in P6₃mc, a subgroup of this structure's P6₃/mmc."]}, "notes": ["In our tests, without rVV10, r²SCAN made most magnetic metals' net moments too large, a few by over half. A weak moment can be several times too large, and even a large one may not be real."], "structure": {"cell": {"a": 3.73, "c": 5.67}, "sites": [["Mn", "2a", 0, 0, 0], ["As", "2c", "1/3", "2/3", 0.25]], "relaxed_in": "r²SCAN+rVV10", "starting_structure": "a measured one from the Crystallography Open Database", "before_relaxation": {"space_group": "P6_3/mmc", "cell": {"a": 3.71, "c": 5.691}, "sites": [["Mn", "2a", 0, 0, 0], ["As", "2c", "1/3", "2/3", 0.25]]}}, "values": {"volume_Å3_per_atom": 17.08, "density_g_per_cm3": 6.31, "formation_energy_eV_per_atom": -0.459, "cohesive_energy_eV_per_atom": 3.72, "band_gap_eV": 0.0, "magnetic_order": "ferromagnetic", "net_spin_moment_μB_per_formula_unit": 3.62, "largest_atomic_spin_moment_μB": 3.68}, "measured": ["Measured at an unlisted temperature: a = 3.710 Å and c = 5.691 Å (Wyckoff, Crystal Structures, volume 1, 1963; COD 9008898). That cell is probably in the old kX units, and so may be 0.2% too short. The relaxed volume is 0.7% larger."], "notes_on_the_results": {"notes": ["Relaxed MnAs: space group P6_3/mmc, 4 atoms in the primitive cell, 17.08 Å³ per atom, 6.31 g/cm³", "Neighbours: Mn has 6 As at 2.58 Å and 2 Mn at 2.84 Å [MnAs₆ octahedron]. As has 6 Mn at 2.58 Å.", "Formation energy: −0.459 eV per atom, from antiferromagnetic δ-Mn (space group Im-3m, lower in r²SCAN+rVV10 than its usual form) and grey As (space group R-3m).", "Magnetism: ferromagnetic, with a net moment of 3.62 μB per formula unit (μ₀M = 1.234 T). The moments within atomic spheres, whose radii are about 0.4 of each atom's shortest bond and so grow with it, are Mn 3.68, As −0.17 μB.", "This is the lowest state found from nine collinear starts. On the structure relaxed from parallel spins, rougher runs with fewer k-points give the states these energies in meV per Mn, by the share of Mn–Mn pairs that are opposed: parallel, 0; half at 2.84 Å, none at 3.73 Å and none at 6.46 Å, +62; all at 2.84 Å, 2/3 at 3.73 Å and 2/3 at 6.46 Å, +80; all at 2.84 Å, 2/3 at 3.73 Å and 1/3 at 6.46 Å, +87. With each relaxed and with the full k-points, the best other state of short period lies 76 meV per Mn higher. An order that turns over less often, as with two layers up and two down, or unevenly, as with one spin in four, lies closer to parallel spins, at +52 meV per Mn with the full k-points, but isn't counted as the best other state. The list leaves out further states, from +91 up.", "Band gap (r²SCAN+rVV10): none, so it is a metal. The density of states at the Fermi level, averaged over about 0.1 eV, is 0.40 per eV per atom. Its spin polarisation is 7%, in favour of the majority spin."]}, "run_times": {"this_calculation": ["The learned potential PET-OMat, first guess at the structure, which DFT may not use (4 atoms): 8 s on 4 vCPUs (Intel Xeon).", "r²SCAN+rVV10 single point, 8 runs (spin-polarised): from 5 s (4 atoms, 196 k-points) to 15 s (8 atoms, 300 k-points, light settings) on 4 vCPUs (AMD EPYC), summing to 77 s.", "r²SCAN+rVV10 single point, 5 runs (spin-polarised): from 7 s to 13 s (both of those: 16 atoms, 216 k-points, light settings) on 16 vCPUs, summing to 47 s.", "r²SCAN+rVV10 relaxation (4 atoms, 700 k-points, spin-polarised, 6 steps): 16 s on 4 vCPUs (AMD EPYC).", "r²SCAN+rVV10 relaxation, 4 runs (spin-polarised): from 8 s (8 atoms, 400 k-points, 5 steps) to 20 s (8 atoms, 280 k-points, 5 steps) on 16 vCPUs (AMD EPYC), summing to 49 s.", "r²SCAN+rVV10 single point with band energies (4 atoms, 3,888 k-points, bands at 252 k-points, spin-polarised): 8 s on 16 vCPUs (AMD EPYC).", "Together these used 34 vCPU-minutes."]}}